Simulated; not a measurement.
{"formula": "Ni4InSe8", "space_group": "F-43m", "property": "electric field gradients and quadrupole couplings", "method": {"name": "r²SCAN", "program": "our DFT code", "known_error": "In our tests on 74 crystals, none a known magnet or with a U, 83 quadrupole couplings lay typically 10% from the measured ones, but small ones can be far off, and in four salts with nearly degenerate d orbitals Fe's Mössbauer splittings were mostly 1.6 to 3 times too large."}, "notes": ["The gradients are for atoms at rest. Vzz is the tensor's principal value of largest size. A coupling is the size of eQVzz/h, for the isotope's tabulated quadrupole moment Q (Stone, IAEA, INDC(NDS)-0833, 2021). A site's number counts its element's sites in the structure's order.", "Spin–orbit coupling is left out, which can move the gradients at and beside In. In our tests it moved some heavy elements' by next to nothing, and Bi's in Bi₂Se₃ by over half.", "The gradient at Ni is less sure than the known error says. In our repeats of gradients over 0.3 × 10²¹ V/m² that passed our other checks, our DFT code's and VASP's sizes differed by over a quarter at 17 of 48 sites of Ni and 12 of 44 of Ir, against 4% of all others.", "The gradients are those of the magnetic state, whose order, uneven filling of the orbitals or slight distortion can give a site a gradient or an asymmetry that the structure's symmetry forbids. Where it makes a site's atoms differ, the largest is given. An NQR line leaves out the hyperfine field of that order, which would split it.", "The remaining notes are on the crystal's structure and ground state.", "Without a U, r²SCAN can turn an insulating sulfide or selenide with moments into a metal, as r²SCAN did GaV₄S₈ in our tests, though most such metals had no gap in HSE06 either.", "r²SCAN can give a metal moments that are too large, or that the real one lacks, and can choose the wrong order."], "caution": "Some of these results are doubtful; see the notes after them.", "structure": {"cell": {"a": 10.349}, "sites": [["Ni", "16e", 0.3806, 0.3806, 0.3806], ["In", "4a", 0, 0, 0], ["Se", "16e", 0.1423, 0.1423, 0.1423], ["Se", "16e", 0.6115, 0.6115, 0.6115]], "relaxed_in": "r²SCAN", "starting_structure": "a calculated one from the Alexandria database"}, "values": {"sites": {"Ni": {"Vzz_1e21_V_per_m2": -0.49, "asymmetry": 0.0, "Vzz_axis": "along ⟨111⟩", "isotope": "61Ni", "quadrupole_coupling_size_MHz": 1.92, "highest_NQR_line_MHz": 0.96}, "In": {"Vzz_1e21_V_per_m2": 0.0}, "Se1": {"Vzz_1e21_V_per_m2": 5.73, "asymmetry": 0.0}, "Se2": {"Vzz_1e21_V_per_m2": 2.06, "asymmetry": 0.0}}}, "ground_state": {"method": "r²SCAN", "program": "our DFT code", "energy_above_hull_meV_per_atom": 73, "magnetic_order": "ferromagnetic"}, "notes_on_the_results": {"notes": ["Among the atoms of Ni, Vzz lies along 4 different directions.", "By Löwdin's projections, Ni's d orbitals hold 8.64 electrons, and dxy + dx²−y² − (dxz + dyz)/2 − dz² is +0.02, with z along the axis of Vzz. These counts move charge from anions to cations, so they compare only between sites with like neighbours, and to about 0.03 electron. A positive imbalance makes Vzz more positive, but uneven p orbitals, which aren't counted, often outweigh it.", "At Se1 and Se2, a coarser mesh of k-points may change the gradient by up to a quarter, or by 0.04 × 10²¹ V/m² where it is small."]}, "run_times": {"this_property": ["Our DFT code, r²SCAN single point with electric field gradients (13 atoms, 9×9×9 k-mesh, spin-polarised): 45 s on 16 vCPUs (AMD EPYC).", "Our DFT code, r²SCAN single point with electric field gradients (13 atoms, 7×7×7 k-mesh, spin-polarised): 66 s on 4 vCPUs (AMD EPYC).", "Our DFT code, r²SCAN single point (13 atoms, 432 k-points, spin-polarised): 39 s on 16 vCPUs (AMD EPYC).", "Together these used 27 vCPU-minutes."]}}